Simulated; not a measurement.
{"formula": "C8H5NiS3Se2", "space_group": "P2_1", "property": "refractive index and optical absorption", "method": {"name": "r²SCAN+rVV10 by independent particles, moved to HSE06's gap, without excitons, local fields, phonons or spin–orbit coupling", "program": "dft", "known_error": "We have no test on magnets, and in our tests on 54 other crystals with direct gaps over 1.2 eV, it missed the refractive index measured below the gap by 3% on average."}, "notes": ["HSE06 can open a false gap in a magnetic chalcogenide, pnictide or intermetallic compound of V, Cr, Fe, Co or Ni that is really a metal, or make a real gap far too wide: in one of our tests three times the measured one.", "The onsets share the error of HSE06's gap. In our tests on 44 magnetic insulators of 3d metals, HSE06 missed the measured gap, mostly an edge of absorption, by 0.7 eV on average, and was usually too wide.", "The remaining notes are on the crystal's structure and ground state.", "Without a U, the gap in r²SCAN+rVV10 of a compound with moments on an open d shell can be several times too narrow.", "r²SCAN+rVV10 can choose the wrong magnetic order, or give one to a crystal that really has none."], "caution": "Some of these results are doubtful; see the notes after them.", "values": {"refractive_index_at_long_wavelengths": 2.34, "electronic_permittivity": 5.63, "refractive_index_at_589_nm": 3.22, "refractive_index_at_589_nm_by_polarisation": {"along b": 1.99, "at 15° from a": 2.74, "at 24° from c": 4.92}, "birefringence_at_long_wavelengths": 0.956, "birefringence_at_589_nm": 2.932, "abbe_number": null, "onset_of_direct_absorption_at_1_per_μm_eV": 1.45, "onset_above_band_gap_eV": 0.03, "onset_of_direct_absorption_at_10_per_μm_eV": 1.51, "direct_absorption_at_589_nm_per_μm": 17, "efficiency_of_an_ideal_solar_cell_0.5_μm_thick_by_direct_absorption_percent": 26.8}, "structure": {"cell": {"a": 5.935, "b": 7.896, "c": 11.787, "beta": 98.74}, "sites": [["Ni", "2a", 0.0366, 0.0028, 0.2683], ["C", "2a", 0.0409, 0.67, 0.872], ["C", "2a", -0.0085, 0.8794, 0.1101], ["C", "2a", 0.1052, 0.0394, 0.1016], ["C", "2a", 0.1694, 0.0329, 0.5382], ["C", "2a", 0.2249, 0.4123, 0.8593], ["C", "2a", 0.2414, 0.5911, 0.8431], ["C", "2a", 0.3588, 0.9587, 0.5075], ["C", "2a", 0.444, 0.9867, 0.7302], ["H", "2a", -0.0011, 0.3035, 0.1328], ["H", "2a", 0.0633, 0.7564, 0.0974], ["H", "2a", 0.2731, 0.0556, 0.0783], ["H", "2a", 0.3512, 0.3188, 0.8459], ["H", "2a", 0.383, 0.6568, 0.8153], ["Se", "2a", 0.0861, 0.5846, 0.5699], ["Se", "2a", 0.3718, 0.8998, 0.3547], ["S", "2a", 0.1733, 0.0644, 0.6836], ["S", "2a", 0.4254, 0.4097, 0.3811], ["S", "2a", 0.4332, 0.4914, 0.1335]], "relaxed_in": "r²SCAN+rVV10", "starting_structure": "a measured one from the Crystallography Open Database"}, "ground_state": {"method": "r²SCAN+rVV10", "program": "dft", "energy_above_hull_meV_per_atom": 309, "magnetic_order": "antiferromagnetic"}, "notes_on_the_results": {"notes": ["Every transition is moved up by 0.83 eV, which makes the least direct gap 1.45 eV, as in HSE06. The band gap in HSE06 is 1.42 eV, and without phonons nothing is absorbed between the two.", "The transition across r²SCAN+rVV10's least direct gap is weak: its Kane energy 2|p|²/m is 0.02 eV, as a mean over polarisations. The first transition at that point whose mean Kane energy is 1 eV or more lies 2.66 eV higher. But absorption is strong just above that gap, so the transition across the least direct gap doesn't describe the edge.", "The polarisations' onsets lie close together: their spread, from where one reaches 1 per μm to where all do, is 0.04 eV.", "Up to 8 eV, the mean ε₂, smoothed by 0.1 eV, has 7 peaks, of which the lowest in energy and the most prominent are 3.0 at 1.5 eV, 5.7 at 2.2 eV, 4.1 at 4.1 eV and 4.3 at 5.2 eV.", "Light of 589 nm lies above the direct gap, so the index there is the real part of a complex one, which we haven't tested and which can change fast with the wavelength. The mean index doesn't rise from 656 nm to 486, where it is 2.61 and 2.07, so it has no Abbe number.", "The mean indices, the absorption, its onsets and the efficiency are from n and k averaged over the three principal polarisations, whose permittivities are the eigenvalues of the complex tensor. The electronic permittivity is the mean of those eigenvalues in the static limit, and so needn't be the mean index squared. At 589 nm the three polarisations have indices of 1.99, 2.76 and 4.92, and coefficients 4πk/λ of 3.6, 10 and 37 per μm. Where the polarisations differ much, a real film or powder can be far from their mean, depending on its grains' size and orientation.", "Sunlight (AM1.5G) offers 32.0 mA/cm² above the band gap of 1.42 eV, of which a film 500 nm thick on a mirror, with no reflection at its front, absorbs 26.0. With only the radiative loss of a perfect absorber with that gap, a film's efficiency would be 26.8%. That is as uncertain as the absorption near the edge.", "The shift exceeds the gap that it corrects, so the strength of the absorption near the edge is uncertain. Where that absorption is strong, the index is uncertain too, even at long wavelengths. In a magnet one shift for all transitions is crude, and those within an ion's own shell, which colour many such crystals, are missing."]}, "run_times": {"this_property": ["HSE06 single point with band energies (76 atoms, 9 k-points, bands at 3 k-points, spin-polarised): 3.1 min on 32 vCPUs (Intel Xeon).", "r²SCAN+rVV10 single point with independent-particle optics (76 atoms, 42 k-points, 460 bands, k·p interpolation between the k-points, spin-polarised): 6.5 min on 16 vCPUs (Intel Xeon).", "r²SCAN+rVV10 single point with independent-particle optics (76 atoms, 42 k-points, 1 k-point for the optics, 117 empty bands, spin-polarised): 2.8 min on 16 vCPUs (AMD EPYC).", "Together these used 4.1 vCPU-hours."]}}